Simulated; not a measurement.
{"formula": "CeCmV2O8", "space_group": "I-4m2", "property": "relaxed structure and formation energy", "method": {"name": "r²SCAN+U (U = 1 eV on Ce and 1 eV on V)", "program": "dft", "known_error": "On oxides and halides of Ce and uranium in our tests, it missed measured formation enthalpies by 0.04 eV per atom on average."}, "notes": ["DFT took every step of the relaxation. No distortion of lower symmetry was looked for, except any that an order of spins or orbitals brings, so the crystal may be unstable against one.", "The values with spin–orbit coupling rest on a further run, with no atom moved and the spins started along c. All the others leave it out.", "The hull is built from a list of measured and predicted phases of these elements, in the same method. Most of those were relaxed by a learned potential and then loosely by DFT, which in a few left the potential's cell as it was.", "The energies of the metals with a U, and of O₂, F₂ and Cl₂, each have a shift that is fitted to measured formation enthalpies.", "The density takes Cm's mass number as 247.", "A label such as V1 counts that element's sites, in the structure's order.", "Our list of phases has no other structure of this formula, so none was compared.", "Nearly all the compounds of Cm from which the hull is built are copies of like elements' compounds, so a missing competing phase is likelier than usual.", "Curium has no stable isotope, so this crystal is radioactive.", "The electrons with a U may settle in several states, and this is the lowest that a search found in this cell. The moment on Ce is the spin alone, without the orbital moment, which opposes the spin and is usually larger.", "The formation energy isn't corrected for spin–orbit coupling.", "In our tests on UO₂, CeO₂ and CeF₃, the gap in r²SCAN+U was about 1 to 3 eV too narrow (against the measured gaps in Chen and Kaltsoyannis, J. Phys. Chem. C 126, 11426, 2022; Lukens et al., Chemical Science, 2023; and Itoh et al., Journal of Luminescence, 2009).", "r²SCAN+U can choose the wrong magnetic order, or give one to a crystal that really has none."], "caution": "Some of these results are doubtful; see the notes after them.", "structure": {"cell": {"a": 7.346, "c": 6.464}, "sites": [["Ce", "2a", 0, 0, 0], ["Cm", "2c", 0, 0.5, 0.25], ["V", "2b", 0, 0, 0.5], ["V", "2d", 0, 0.5, 0.75], ["O", "8i", 0.1809, 0, 0.6673], ["O", "8i", 0.3214, 0, 0.0801]], "relaxed_in": "r²SCAN+U (U = 1 eV on Ce and 1 eV on V)", "before_relaxation": {"source": "a guess, made by putting other elements into another crystal's structure, with its cell estimated from like compounds, by learned potentials and a fit to DFT's volumes", "space_group": "I-4m2", "cell": {"a": 7.314, "c": 6.417}, "sites": [["Ce", "2a", 0, 0, 0], ["Cm", "2c", 0, 0.5, 0.25], ["V", "2b", 0, 0, 0.5], ["V", "2d", 0, 0.5, 0.75], ["O", "8i", 0.183, 0, 0.6697], ["O", "8i", 0.3203, 0, 0.0765]]}}, "values": {"formation_energy_eV_per_atom": -3.149, "energy_above_hull_meV_per_atom": 2, "band_gap_eV": 0.33, "gap_is_direct": true, "least_direct_gap_eV": 0.33, "density_g_per_cm3": 5.87, "volume_Å3_per_atom": 14.54, "magnetic_order": "ferromagnetic", "kind_of_order_is_decided_in_this_method": false, "net_moment_μB_per_formula_unit": 8.0, "band_gap_with_spin_orbit_eV": 0.28, "dimensions_of_bonding": 3, "is_polar": false, "nearest_neighbours_Å": {"V–O": 1.71, "Cm–O": 2.4, "Ce–O": 2.42}, "neighbours": {"Ce": "8 O (4 at 2.42 and 4 at 2.53 Å) [distorted CeO₈ triangular dodecahedron]", "Cm": "8 O (4 at 2.40 and 4 at 2.50 Å) [distorted CmO₈ triangular dodecahedron]", "V1": "4 O at 1.71 Å [VO₄ tetrahedron, angles 102 to 113°]", "V2": "4 O at 1.71 Å [VO₄ tetrahedron, angles 100 to 114°]", "O1": "1 V at 1.71 Å, 1 Cm at 2.40 Å and 1 Ce at 2.53 Å", "O2": "1 V at 1.71 Å, 1 Ce at 2.42 Å and 1 Cm at 2.50 Å"}, "shortest_distances_of_other_pairs_Å": {"Ce–V": 3.23, "Cm–V": 3.23}, "lowest_mixture_of_other_formulas": [{"formula": "CeVO4", "space_group": "I4_1/amd", "share_of_atoms": 0.5, "formation_energy_eV_per_atom": -3.202}, {"formula": "CmVO4", "space_group": "I4_1/amd", "share_of_atoms": 0.5, "formation_energy_eV_per_atom": -3.1, "structure_is_by_analogy": true}], "energy_above_that_mixture_meV_per_atom": 2}, "notes_on_the_results": {"notes": ["The lowest orders that were compared lie within 1 meV per magnetic atom of each other, so in this method the crystal would order only below about 10 K, if at all, unless other pairs of spins couple more strongly.", "Through its 8 O, Ce shares edges with 4 Cm and 2 V, and corners with 4 V. Through its 8 O, Cm shares edges with 4 Ce and 2 V, and corners with 4 V. Through its 4 O, V1 shares edges with 2 Ce, and corners with 4 Cm. Through its 4 O, V2 shares edges with 2 Cm, and corners with 4 Ce.", "The formation energy is relative to Ce's fitted energy, antiferromagnetic distorted double hcp Cm, V's fitted energy and O₂'s fitted energy.", "The relaxed crystal is itself among the listed phases, one built by analogy with a form of GdYV₂O₈.", "The magnetic order is undecided, since the lowest states are too close to rank with confidence.", "The gap depends on the order: in r²SCAN+U and on the same k-points, another state, with opposed spins and no net moment, has a gap that is 0.09 eV wider.", "Occupations of the f and d shells' natural orbitals, out of 1 for each spin, with U = 1 eV on Ce and 1 eV on V: Ce, majority 0.97, 0.03 × 2, 0.02 × 2, 0.01 × 2 and minority 0.02 × 2, 0.01 × 4, 0.00; V1, majority 0.36 × 2, 0.34, 0.32, 0.29 and minority 0.35 × 2, 0.33, 0.28 × 2; V2, majority 0.36 × 2, 0.34, 0.30, 0.28 and minority 0.36 × 2, 0.33, 0.29, 0.28.", "The band gap is direct, at Γ. Both edges of the gap belong to the majority spin.", "Spin–orbit coupling changes the gap by at most a third, and on average narrows the direct gaps by under a third of the least one, so the bands are taken not to be inverted by it."]}, "run_times": {"relaxation_and_ground_state": ["r²SCAN+U single point, 13 runs (spin-polarised): from 23 s (12 atoms, 3×3×3 k-mesh, light settings) to 2.6 min (12 atoms, 256 k-points) on 4 vCPUs (Intel Xeon), summing to 16 min.", "r²SCAN+U single point, 6 runs (spin-polarised): from 52 s (24 atoms, 48 k-points, light settings) to 6.6 min (48 atoms, 4×4×4 k-mesh) on 16 vCPUs (Intel Xeon), summing to 16 min.", "r²SCAN+U search for the lowest filling of the orbitals, 2 runs (12 atoms, 3×3×3 k-mesh, spin-polarised, light settings): 21 to 54 s each on 4 vCPUs (Intel Xeon).", "r²SCAN+U relaxation (12 atoms, 6×6×6 k-mesh, spin-polarised, 6 steps): 2.0 min on 16 vCPUs (Intel Xeon).", "r²SCAN+U single point with band energies (12 atoms, 256 k-points, bands at 95 k-points, spin-polarised): 53 s on 16 vCPUs (Intel Xeon).", "r²SCAN+U single point with band energies, 2 runs (12 atoms, spin-polarised): 59 s (4×4×4 k-mesh, bands at 10 k-points) and 1.9 min (256 k-points, bands at 3 k-points) on 4 vCPUs (Intel Xeon).", "r²SCAN+U+SOC single point with band energies, 2 runs (12 atoms, 4×4×4 k-mesh): 58 s (bands at 10 k-points) and 2.8 min (with a search for the band edges over many further k-points) on 16 vCPUs (Intel Xeon).", "Together these used 7.3 vCPU-hours."]}}